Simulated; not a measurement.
{"fragment": "C2H5", "formula": "C2H5", "face": "β-Mo₂N(001)", "about": "Part of a network of reactions for the thermal atomic layer deposition of Mo2N on itself. The slab was cut from the crystal at rev-vdW-DF2's lattice (a = 4.244, c = 7.987 Å), and is 10.3 Å thick, with its lowest 67% of atoms held and Mo and N outermost. In rev-vdW-DF2 it had the lowest surface energy of 12 endings with the film's own formula, of 8 low-index faces that aren't polar, each in its smallest cell. In rev-vdW-DF2's tests of this slab with Cl, CO and an adatom, a finer k-mesh than the energies' moved an energy of adsorption by up to 0.03 eV (1.3%), a wider cell (where the site was the same) by 0.01 eV (0.4%), and more held layers by 0.01 eV (0.6%), where the percentages are of those energies' mean size. In rev-vdW-DF2 3.5% of the bulk crystal's phonon modes are imaginary, down to 125i cm⁻¹, so it may distort, though this slab didn't. By that functional's static energies this ending would take up more N wherever the film is stable, so a lone fragment here binds to a face that would probably be partly covered. Vibrations are taken on a rigid slab, so by the reduced mass the stretch of a bond to one of its N, other than H's, can be a quarter or more too low. The film is taken to be this form of the crystal, though it may grow in another, or be amorphous.", "method": "Plane-wave PAW DFT. rev-vdW-DF2 made the structures and vibrations, from starts that learned potentials proposed, and r²SCAN+rVV10, optB88-vdW and RPBE are single points on those structures. optB88-vdW is close kin to rev-vdW-DF2, so their agreement shows little, and RPBE has no dispersion, so it binds large fragments too weakly. A star marks what is adsorbed. Each fragment is alone in its cell on a clean face, where a film that grows is crowded and rough. Energies are electronic, with no zero-point energy unless they say so. The slab is Mo72N36, with its lowest 72 atoms held, in a cell of 1.08 nm² by 27.5 Å, with a dipole correction. Its k-mesh is 2×2 shifted for structures and 3×3 shifted for energies, which are extrapolated from a Gaussian smearing of 0.2 eV. Each energy had a search for lower electronic states. rev-vdW-DF2's also tested for a magnet, and the other methods have spin only where it found one. Free molecules and solids were relaxed in rev-vdW-DF2 too, in cells and meshes of their own, and each method has one cutoff for them and the slab. Atoms count as bonded within 1.22 times the sum of their covalent radii plus 0.1 Å, and hollows of different stacking aren't told apart. Wavenumbers are with the slab held still, so by the reduced mass the stretch of a bond to one of its atoms is too low, by up to about half where that atom is much the lighter.", "search": "The learned potential PET-MAD relaxed 40 starts, which were made by docking it at random sites. It then tried 16 changes to the lowest. Another learned potential relaxed 96 more starts. DFT relaxed 5 of the proposed structures.", "known_errors": ["Against 9 binding energies of H, O and small molecules on Ru, Rh and Ir, derived from measurements, the mean absolute error was 0.33 eV (29% of the mean size) in rev-vdW-DF2, 0.49 (43%) in r²SCAN+rVV10, 0.33 (29%) in optB88-vdW and 0.29 (25%) in RPBE. In rev-vdW-DF2, all of them were too strong. RPBE's error is mostly that of NH₃ and two alkanes, which it binds too weakly or not at all. In rev-vdW-DF2, 7 differences between them of over 0.2 eV (0.61 on average) were 25% off, and 100% had the right sign. So rev-vdW-DF2 missed our pass mark (0.2 eV and 25%, with differences under 50% off and 85% right in sign). Trends between faces are barely tested. No measured case had a halogen, a precursor or a large ligand, or was on Mo or a compound.", "A random 75 early fragments were searched again, about three times as hard and from another seed. In rev-vdW-DF2 that found a state over 0.1 eV lower (3% of a mean formation energy) in 6 of them, by at most 0.8 eV. The larger ones among them had had about 50 to 65 starts on PET-MAD, where later ones have 112."], "first_starts_that_became_something_else_on_PET-MAD": {"C2H4* + H*": 2}, "formation_energy_eV": {"reaction": "2 CH4(g) → C2H5* + 1.5 H2(g)", "rev-vdW-DF2": 0.75, "r²SCAN+rVV10": 0.73, "optB88-vdW": 0.72, "RPBE": 1.6, "range": "0.88 eV, 93% of their mean size (0.03 eV without RPBE)", "signs": "agree"}, "in_rev-vdW-DF2": {"bonded": "C to 1 Mo; H to 1 Mo", "bonds_to_the_slab_Å": {"C1–Mo(s)": [2.22], "H7–Mo(s)": [2.17]}, "own_bonds_Å": {"C1–H2": 1.1, "C1–H3": 1.1, "C1–C4": 1.52, "C4–H5": 1.1, "C4–H6": 1.11, "C4–H7": 1.14}, "bader_charge_e": -0.4, "bader_charges_e": {"C1": -0.26, "H2": -0.02, "H3": -0.03, "C4": -0.01, "H5": -0.02, "H6": 0.01, "H7": -0.09}, "work_function_eV": {"clean": 4.15, "with_it": 4.0}, "d_band_centre_of_the_bonded_atoms_when_clean_eV": -0.3, "largest_move_of_a_slab_atom_Å": 0.1, "wavenumbers_cm-1": "104 121 178 234 364 430 568 851 894 975 1090 1178 1309 1377 1387 1492 2584 2895 2907 2939 2959", "poses_and_their_eV_above_it_on_the_structures_mesh": [["C to 1 Mo; H to 1 Mo", 0.0], ["C to 2 Mo; H to 1 Mo", 0.06], ["C to 2 Mo; H to 1 Mo (×2); C to 1 Mo", 0.12]], "structure_Å": "C1 0.00 0.00 1.91; H2 -0.66 0.77 2.34; H3 -0.33 -0.97 2.32; C4 1.44 0.27 2.31; H5 1.75 1.31 2.09; H6 1.65 0.10 3.39; H7 2.19 -0.45 1.85; Mo(s) -0.36 -0.12 -0.28; Mo(s) 2.59 -0.15 -0.26"}, "run_times": ["a search for a fragment's poses with the learned potential PET-MAD (115 atoms): 366 s on 16 vCPUs (Intel Xeon).", "relaxations with a learned potential, and not DFT (115 atoms): 12 s on one shared H100.", "rev-vdW-DF2 relaxation of a slab, 6 runs (108 to 115 atoms): 56 to 277 s each on 16 vCPUs (AMD EPYC, Intel Xeon).", "rev-vdW-DF2 single point on a slab, with a search for lower electronic states, 4 runs (108 to 115 atoms): 31 to 1,487 s each on 16 vCPUs (AMD EPYC, Intel Xeon).", "r²SCAN+rVV10 single point on a slab, with a search for lower electronic states, 2 runs (108 to 115 atoms): 227 to 820 s each on 16 vCPUs (AMD EPYC, Intel Xeon).", "optB88-vdW single point on a slab, with a search for lower electronic states, 2 runs (108 to 115 atoms): 85 to 95 s each on 16 vCPUs (AMD EPYC, Intel Xeon).", "RPBE single point on a slab, with a search for lower electronic states, 2 runs (108 to 115 atoms): 70 to 122 s each on 16 vCPUs (Intel Xeon).", "rev-vdW-DF2 force constants of an adsorbate by finite differences in the DFT code, 2 runs (115 atoms): 412 to 618 s each on 16 vCPUs (AMD EPYC)."]}